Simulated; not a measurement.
{"property": "adsorption energy", "adsorbate": "CF3COOH", "adsorbate_name": "trifluoroacetic acid", "adsorbate_formula": "C2HF3O2", "surface": "bare W(110)", "series": ["Adsorption of the carboxylic acids, RCOOH, on bare W(110), changing the group R", "Adsorption of CF3COOH on the close-packed faces of bare metals, changing the metal", "Adsorption of CF3COOH on the metals, nitrides and oxides that meet in selective deposition, changing the surface"], "definition": "The energy of the slab with one adsorbate, less those of the relaxed clean slab and the free adsorbate, so that a negative one means binding. It has no zero-point, thermal or spin–orbit term.", "method": "Plane-wave PAW DFT, with a dipole correction and Gaussian smearing of 0.2 eV, extrapolated to none. r²SCAN+rVV10 relaxed the slabs at a cutoff of 570 eV with a Γ-centred 3×3 mesh. rev-vdW-DF2 and vdW-DF2 each relaxed the lowest structure and its references again, with no search of its own (so a looser form may be lower in it) and with the slab scaled to its own lattice, at 510 eV (570 for vdW-DF2). The free adsorbate is in a box, at Γ with 0.01 eV of smearing. The DFT code's cutoffs are the middle of a smooth edge, and its single points have its search for lower electronic states. The slab's runs have no spin.", "slab": "The slab was cut from the bulk crystal, with 4 atomic layers. The lowest 2 are held at the bulk's places. Its cell has 64 W, and one adsorbate on one side, which is 0.88 per nm².", "search": "The learned potential PET-MAD with D3 and another learned potential proposed poses from 240 starts and 48 further moves. DFT took a few steps in 10 trials, and went on to relax 3. The search was for the whole molecule, and didn't look for its reactions, whose products may lie much lower. Starts were put in contact, so a barrier may lie between the gas and a structure here.", "known_errors": "Against 16 measured energies of NH₃ and small organic molecules on Cu, Ag, Au and Pt, r²SCAN+rVV10 failed our check. It missed them by 0.22 eV on average (31% of their mean), always binding too strongly, and changes between like cases by 0.22 eV (42%). The other methods' errors in the energies were 11% in rev-vdW-DF2, 34% in vdW-DF2 and 55% in RPBE (4 cases). None of those adsorbates had F. Against the RPA on its own structures, on Cu, Ru, Mo and TiN, r²SCAN+rVV10 bound molecules more strongly by 0.42 eV on average (44%, in 38 cases), and atoms and radicals by 0.45 eV (12%, in 17). rev-vdW-DF2 did so by 21% and 13%. In 70 random cases, two searches that were at least as thorough as this one differed by over 0.05 eV in five (by up to 1.2 eV, or about 50%), and in a sixth only one of them found a minimum with the molecule whole. So a lower structure is missed in a few per cent or more. In 25 cases, 1.3 to 2 times the area moved the energy by 0.02 eV on average (1%), and 0.19 at most. On ten metallic faces two more held layers moved CO's and O's energies by 0.06 eV on average (2%), and by 0.13 at most.", "adsorption_energy_eV": {"r²SCAN+rVV10": -2.5, "rev-vdW-DF2": -2.17, "vdW-DF2": -1.64}, "agreement": "The 3 functionals agree on the sign. They span 0.86 eV, or 34% of r²SCAN+rVV10's value.", "log10_of_the_desorption_rate_per_s": {"about": "Only an estimate, which takes the binding energy for the barrier. Its prefactor of 1e16 per second is assumed, and could be off by two or three powers of ten. Each 0.1 eV of error in the energy is about another, and r²SCAN+rVV10 mostly binds too strongly, so the true rate is probably higher, and may lie outside the range. A reaction may come first.", "150 °C": {"r²SCAN+rVV10": -14, "range_over_the_functionals": [-14, -4]}, "300 °C": {"r²SCAN+rVV10": -6, "range_over_the_functionals": [-6, 2]}}, "in_r²SCAN+rVV10": {"geometry": {"about": "A bond here is a distance within 0.4 Å of the sum of two covalent radii, or 0.3 Å with H.", "binding": "1 of its C is bonded to 1 W of the surface; 1 of its O is bonded to 2 W of the surface; 1 of its O is bonded to 1 W of the surface.", "bonds_to_the_surface": {"adsorbate C (which had bonds to 1 C and 2 O) to surface W": {"ang": [2.2], "bond_index_ICOBI": [0.54]}, "adsorbate O (which had bonds to 1 C) to surface W": {"ang": [2.13, 2.18], "bond_index_ICOBI": [0.4, 0.35]}, "adsorbate O (which had bonds to 1 C and 1 H) to surface W": {"ang": [2.23], "bond_index_ICOBI": [0.3]}}, "height_of_its_lowest_O_over_the_outermost_W_ang": 1.6, "its_most_changed_bonds_free_and_adsorbed_ang": {"C–O": [[1.194, 1.428], [1.335, 1.453]], "C–C": [[1.545, 1.525]], "C–F": [[1.34, 1.357], [1.326, 1.335], [1.34, 1.336]]}, "largest_move_in_the_slab_but_for_H_ang": {"W": 0.12}, "shortest_distance_to_its_periodic_images_ang": 7.2}, "parts_of_the_energy_eV": {"straining_the_slab": 0.25, "straining_the_adsorbate": 3.74, "joining_the_two_in_those_shapes": -6.49}, "rVV10's_term_within_the_whole_eV": -0.47, "bader_charges_e": {"net_on_the_adsorbate's_atoms": -1.18, "at_its_closest_bonds_before_and_after": {"adsorbate C (which had bonds to 1 C and 2 O)": [1.75, 0.65], "adsorbate O (which had bonds to 1 C)": [-1.18, -1.15], "adsorbate O (which had bonds to 1 C and 1 H)": [-1.14, -1.16], "surface W": [-0.06, 0.22]}}, "dipole_of_the_free_adsorbate_debye": 2.21, "work_function_clean_and_covered_eV": [4.99, 4.91], "d_band_centre_of_the_clean_site_from_the_fermi_level_eV": {"W": 0.0}, "other_relaxed_structures": [{"binding": "1 of its C is bonded to 1 W of the surface; 1 of its O is bonded to 2 W of the surface; 1 of its O is bonded to 1 W of the surface.", "closest_bonds": ["adsorbate C (which had bonds to 1 C and 2 O) to surface W, 2.20 Å", "adsorbate O (which had bonds to 1 C) to surface W, 2.12 Å"], "energy_from_the_same_zero_eV": -2.38}, {"binding": "1 of its C is bonded to 1 W of the surface; 1 of its O is bonded to 3 W of the surface; 1 of its F is bonded to 1 W of the surface.", "closest_bonds": ["adsorbate C (which had bonds to 1 C and 2 O) to surface W, 2.19 Å", "adsorbate O (which had bonds to 1 C) to surface W, 2.10 Å"], "energy_from_the_same_zero_eV": -2.02}], "structure": {"about": "In Å, from the slab's nearest atom, with z along the outward normal.", "cell_ang": [[10.951, 0.0, 0.0], [-3.65, 10.325, 0.0], [0.0, 0.0, 28.0]], "adsorbate": ["O 2.19 0.62 2.15", "C 1.39 1.81 1.93", "O 0.06 1.41 1.59", "C 1.34 2.53 3.27", "F 0.93 1.67 4.25", "F 2.54 2.98 3.62", "F 0.48 3.55 3.26", "H 1.72 -0.01 2.73"], "nearest_atoms_of_the_slab": ["W 0.00 0.00 0.00", "W -0.89 2.63 0.04", "W 1.94 2.71 -0.01", "W 2.82 0.04 0.09", "W -2.73 0.04 -0.05", "W 0.96 5.24 -0.03", "W 0.94 -2.53 -0.03", "W 0.96 1.35 -2.16", "W 4.62 2.66 -0.04", "W 5.50 0.08 -0.03"]}}, "as_the_other_functionals_relaxed_it": {"rev-vdW-DF2": {"lattice_longer_by_percent": 0.3, "bond_from_its_C_to_W_ang": 2.21}, "vdW-DF2": {"lattice_longer_by_percent": 2.7, "bond_from_its_C_to_W_ang": 2.27}}, "orbital_levels_from_the_vacuum_eV": {"about": "An empty level within 1.2 eV of the vacuum is left out.", "r²SCAN+rVV10": {"free_adsorbate": {"highest_filled": -7.88, "lowest_empty": -2.14}}}, "runs_below": "They are those on the slab with its adsorbate, and any that ran out of memory. The references' had like inputs, and are left out with their warnings. The first steps were stopped after six on purpose, which the DFT code can call a failure.", "run_times": ["relaxations with a learned potential, and not DFT (72 atoms): 23 s on one shared H100.", "search for poses with the learned potential PET-MAD-S 1.6.0 and D3 (72 atoms): 821 s on 16 vCPUs (AMD EPYC).", "r²SCAN+rVV10 first steps from several poses in the DFT code, 3 runs (72 atoms): 943 to 1,884 s each on 8 vCPUs (AMD EPYC).", "r²SCAN+rVV10 relaxation, 3 runs (72 atoms): 203 to 457 s each on 8 vCPUs (AMD EPYC).", "run in the DFT code that needed more memory, 2 runs: 329 to 608 s each on 8 vCPUs (AMD EPYC).", "r²SCAN+rVV10 single point (72 atoms): 443 s on 16 vCPUs (AMD EPYC).", "r²SCAN+rVV10 single point, 2 runs (72 atoms): 407 to 430 s each on 8 vCPUs (AMD EPYC).", "rev-vdW-DF2 relaxation (72 atoms): 335 s on 8 vCPUs (AMD EPYC).", "rev-vdW-DF2 single point (72 atoms): 138 s on 8 vCPUs (AMD EPYC).", "vdW-DF2 relaxation (72 atoms): 503 s on 8 vCPUs (Intel Xeon).", "vdW-DF2 single point (72 atoms): 102 s on 16 vCPUs (AMD EPYC)."]}